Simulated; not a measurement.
{"formula": "AgF", "space_group": "Fm-3m", "property": "the optical frequencies, with the atoms that move in each", "method": {"name": "lattice dynamics at Γ, starting from the crystal as relaxed in B3LYP", "program": "our DFT code", "run_in": "B3LYP", "as_run": ["Our DFT code calculated the vibrations at Γ by perturbation theory in B3LYP, for the relaxed crystal."], "in_general": "The harmonic frequencies at the zone centre of the primitive cell are calculated in the ground state's own method and magnetic order, for a metal or an insulator. They leave out the longitudinal shift, anharmonicity and the rest of the zone, so they can't show that a crystal is stable. Against 15 or more crystals' measurements, r²SCAN's and HSE06's highest frequency was typically 2 or 3% off, more if soft. Our DFT code gives the force constants, or VASP the forces on displaced atoms, from which our own scripts take them. The scripts impose the crystal's symmetry and the acoustic sum rule, and find the modes."}, "notes": ["Our DFT code calculated the vibrations at Γ by perturbation theory in B3LYP, for the relaxed crystal."], "values": {"lowest_optical_vibration_at_Γ_in_cm⁻¹": 148, "highest_vibration_at_Γ_without_the_longitudinal_shift_in_cm⁻¹": 148}, "structure": {"cell": {"a": 5.055}, "sites": [["Ag", "4a", 0, 0, 0], ["F", "4b", 0.5, 0.5, 0.5]], "relaxed_in": "B3LYP", "starting_structure": "a measured one from the Crystallography Open Database"}, "notes_on_the_results": {"notes": ["Optical vibrations at Γ in cm⁻¹: 148 (×3). Its kinetic energy is 85% F and 15% Ag. In a polar crystal these are the transverse frequencies.", "Each element's frequency in cm⁻¹, if one of its atoms moved in every primitive cell, all in step, with the other atoms held, as a root mean square over sites and directions: Ag 57 and F 136. That leaves out the forces between an atom and its own copies, the nearest 3.6 Å away, so an atom that moved alone could be far faster. The root mean square of all the frequencies at Γ, with the three acoustic ones as zero, is 104 cm⁻¹."]}, "run_times": {"this_calculation": ["Our DFT code, B3LYP DFPT Γ-point phonons with their ground state (2 atoms, 9×9×9 k-mesh): 90 s on 16 vCPUs (Intel Xeon)."]}}